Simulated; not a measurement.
{"formula": "KBe4SbO7", "space_group": "P6_3mc", "property": "relaxed structure and formation energy", "method": {"name": "r²SCAN", "program": "dft", "known_error": "On oxides and halides in our tests, it missed measured formation enthalpies by 0.07 eV per atom and volumes by 1% on average. Its competing phases and elements may have used any of our builds. Put on one zero, their energies agreed within 0.13 meV per atom in nine of ten, but about one magnetic run in fifty ended in another state."}, "notes": ["A learned potential took the relaxation's first steps, and DFT finished it. No distortion of lower symmetry was looked for, except any that an order of spins or orbitals brings, so the crystal may be unstable against one.", "The values with spin–orbit coupling rest on a further run, with no atom moved. All the others leave it out.", "The hull is built from a list of measured and predicted phases of these elements, in the same method. Most of those were relaxed by a learned potential and then loosely by DFT, which in a few left the potential's cell as it was.", "A label such as Be1 counts that element's sites, in the structure's order.", "The formation energy is relative to bcc K, hcp Be, rhombohedral Sb and O₂ molecules.", "Our list of phases has no other structure of this formula, so none was compared.", "The gap in r²SCAN is typically 20 to 30% too narrow, by our tests."], "values": {"formation_energy_eV_per_atom": -2.542, "energy_above_hull_meV_per_atom": 0, "cohesive_energy_eV_per_atom": 5.5, "band_gap_eV": 4.37, "gap_is_direct": true, "least_direct_gap_eV": 4.37, "density_g_per_cm3": 4.42, "volume_Å3_per_atom": 8.94, "magnetic_order": "none", "formation_energy_with_spin_orbit_eV_per_atom": -2.539, "band_gap_with_spin_orbit_eV": 4.38, "least_direct_gap_with_spin_orbit_eV": 4.38, "dimensions_of_bonding": 3, "is_polar": true, "nearest_neighbours_Å": {"Be–O": 1.65, "Sb–O": 1.99, "K–O": 2.74}, "neighbours": {"K": "12 O at 2.74 Å [KO₁₂ anticuboctahedron]", "Be1 and Be2": "4 O at 1.65 to 1.67 Å [BeO₄ tetrahedron]", "Sb": "6 O at 1.99 Å [SbO₆ octahedron]", "O1": "4 Be (1 at 1.66 and 3 at 1.67 Å)", "O2 and O3": "2 Be at 1.65 Å (113° apart), 1 Sb at 1.99 Å and 2 K at 2.74 Å"}, "shortest_distances_of_other_pairs_Å": {"Be–Be": 2.72, "K–Be": 3.21, "Be–Sb": 3.21, "K–Sb": 3.35}, "lowest_mixture_of_other_formulas": [{"formula": "BeO", "space_group": "P6_3mc", "share_of_atoms": 0.615, "formation_energy_eV_per_atom": -2.978, "structure_is_from": "the Materials Project"}, {"formula": "KSbO3", "space_group": "Pn-3", "share_of_atoms": 0.385, "formation_energy_eV_per_atom": -1.786, "structure_is_from": "the Materials Project"}], "energy_above_that_mixture_meV_per_atom": -23}, "structure": {"cell": {"a": 5.479, "c": 8.936}, "sites": [["K", "2b", "1/3", "2/3", 0], ["Be", "2a", 0, 0, 0.0639], ["Be", "6c", 0.1659, 0.8341, 0.3119], ["Sb", "2b", "1/3", "2/3", 0.6248], ["O", "2a", 0, 0, 0.25], ["O", "6c", 0.1616, 0.8384, 0.4967], ["O", "6c", 0.4956, 0.5044, 0.2535]], "relaxed_in": "r²SCAN", "before_relaxation": {"source": "a guess, made by putting other elements into another crystal's structure, and relaxing or resizing it with learned potentials", "space_group": "P6_3mc", "cell": {"a": 5.478, "c": 8.934}, "sites": [["K", "2b", "1/3", "2/3", 0], ["Be", "2a", 0, 0, 0.0647], ["Be", "6c", 0.166, 0.834, 0.3123], ["Sb", "2b", "1/3", "2/3", 0.6249], ["O", "2a", 0, 0, 0.2503], ["O", "6c", 0.1612, 0.8388, 0.4969], ["O", "6c", 0.4953, 0.5047, 0.2541]]}}, "notes_on_the_results": {"notes": ["Through its 4 O, each Be shares corners with 6 Be (Be–O–Be 109 to 113°) and 3 Sb. Through its 6 O, Sb shares corners with 12 Be. That count leaves out K.", "The relaxed crystal is itself among the listed phases, one built by analogy with a form of NaBe₄SbO₇.", "No moments survive from a start with parallel spins.", "The band gap is direct, at Γ."]}, "run_times": {"relaxation_and_ground_state": ["The learned potential PET-MAD, first guess at the structure, which DFT may not use (26 atoms): 14 s on 4 vCPUs (Intel Xeon).", "r²SCAN single point, 3 runs (26 atoms): from 14 s (48 k-points) to 34 s (75 k-points, spin-polarised) on 4 vCPUs (Intel Xeon), summing to 76 s.", "r²SCAN relaxation (26 atoms, 75 k-points, 5 steps): 8 s on 16 vCPUs (Intel Xeon).", "r²SCAN single point with band energies (26 atoms, 75 k-points, bands at 48 k-points): 9 s on 16 vCPUs (Intel Xeon).", "r²SCAN single point with band energies (26 atoms, 75 k-points, bands at 3 k-points): 20 s on 4 vCPUs (Intel Xeon).", "r²SCAN+SOC single point with band energies (26 atoms, 48 k-points, bands at 8 k-points): 22 s on 16 vCPUs (Intel Xeon).", "Together these used 18 vCPU-minutes."]}}